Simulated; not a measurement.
{"formula": "Nd3BeCrS7", "space_group": "P6_3", "property": "surface energy and band edges", "of": {"face": "(1 1 -2 1)", "terminations": ["Nd, with S at 0.28 Å and 2 S at 0.84 Å beneath it as cut", "S, with NdBeS2 at 0.92 Å beneath it as cut"]}, "method": {"name": "r²SCAN on a slab, with HSE06 for the band edges that are marked so", "program": "our DFT code", "known_error": "We haven't tested such a face's values against measurement."}, "notes": ["The slab was started in the crystal's magnetic order, and no other was tried at the face.", "The moments are sizes, for each element's outermost atoms, however deep those lie. Each is within a sphere whose radius is about 0.4 of its atom's shortest bond, so a change in that bond at the face changes the value by that alone.", "The cut isn't flat, but goes round some atoms.", "The cut breaks 9.7 Nd–S (2.76 to 3.00 Å), 2.2 Cr–S (2.41 to 2.45 Å) and 1.5 Be–S (2.10 to 2.12 Å) bonds per nm², besides 0.7 Cr–Cr (3.03 Å) contacts, for the two new faces together.", "The slab's two sides differ, so its energy and stress are their means, and any pair of numbers is in the order of the terminations.", "The slab's atoms weren't shaken in DFT, so any distortion that orders the orbitals at the face may have been missed. In our tests with a U on six faces whose ions have a choice of orbitals, shaking lowered two surface energies, by 12 and 23%.", "The slab is bare and stoichiometric. A learned potential (PET-OMat) chose its cut and starting positions, from which r²SCAN relaxed it, with its middle held. A reconstruction may have been missed.", "The remaining notes are on the crystal's structure and ground state.", "Nd is calculated as trivalent, with its 4f electrons held in the core, so their moment and levels are left out. Its PAW file is pslibrary's, regenerated with an added f projector that was set by agreement with VASP.", "r²SCAN can choose the wrong magnetic order, or give one to a crystal that really has none."], "caution": "The crystal's structure or ground state is in some doubt; see the notes after the results.", "values": {"mean_surface_energy_J_per_m2": 0.69, "ionisation_energy_eV": null, "electron_affinity_eV": null, "mean_tensile_surface_stress_averaged_over_directions_N_per_m": 0.6, "outer_atoms_move_out_from_slab_middle_A": [{"Nd": -0.48}, {"S": 0.1}], "moment_within_spheres_of_topmost_atoms_μB": [{"Cr": 2.61}, {"Cr": 2.53}], "their_moment_within_spheres_in_the_crystal_μB": [{"Cr": 2.66}, {"Cr": 2.66}]}, "structure": {"cell": {"a": 9.897, "c": 6.065}, "sites": [["Nd", "6c", 0.1518, 0.3926, 0], ["Be", "2b", "1/3", "2/3", 0.4134], ["Cr", "2a", 0, 0, 0.3169], ["S", "2b", "1/3", "2/3", 0.76], ["S", "6c", 0.0873, 0.22, 0.5725], ["S", "6c", 0.1056, 0.5823, 0.2858]], "relaxed_in": "r²SCAN", "starting_structure": "a calculated one from the Materials Project", "slab": {"atoms": 120, "thickness_A": 19.2, "surface_cell": {"a": 11.61, "b": 11.61, "gamma": 95.2}}}, "ground_state": {"method": "r²SCAN", "program": "our DFT code", "energy_above_hull_meV_per_atom": 32, "magnetic_order_without_4f_moments": "antiferromagnetic"}, "notes_on_the_results": {"notes": ["Once relaxed, the slab seems to have an electric field inside, which tilts its levels from one face to the other. So its levels are unreliable, and aren't given as values.", "The remaining notes are on the crystal's structure and ground state.", "Without a U, the gap in r²SCAN of a compound with moments on an open d shell can be several times too narrow."]}, "run_times": {"this_property": ["The learned potential PET-OMat, first guess at the structure, which DFT may not use (24 atoms): 9 s on 4 vCPUs (AMD EPYC).", "The learned potential PET-OMat, screening and relaxations of candidate slabs, 6 runs: from 55 s (at most 96 atoms, 1 face) to 6.8 min (at most 96 atoms, 13 faces) on 16 vCPUs, summing to 16 min.", "Our DFT code, r²SCAN single point, 19 runs (spin-polarised): from 13 s (24 atoms, 36 k-points) to 6.5 min (120 atoms, 9 k-points, cell with vacuum) on 16 vCPUs (AMD EPYC), summing to 40 min.", "Our DFT code, r²SCAN single point (120 atoms, 25 k-points, spin-polarised, cell with vacuum): 13 min on 32 vCPUs (AMD EPYC).", "Our DFT code, r²SCAN relaxation in a fixed cell, 4 runs (spin-polarised, cell with vacuum): from 62 s (48 atoms, 6 k-points, 6 steps) to 4.0 min (120 atoms, 4 k-points, 6 steps) on 16 vCPUs (AMD EPYC), summing to 10 min.", "Our DFT code, r²SCAN single point with band energies, 3 runs (spin-polarised): from 12 s (24 atoms, 36 k-points, bands at 1 k-point) to 7.4 min (120 atoms, 9 k-points, bands at 14 k-points, cell with vacuum) on 16 vCPUs (AMD EPYC), summing to 11 min.", "Our DFT code, HSE06 single point with band energies (24 atoms, 36 k-points, bands at 1 k-point, spin-polarised): 12 min on 16 vCPUs (AMD EPYC).", "Our DFT code, HSE06 single point (48 atoms, 4 k-points, spin-polarised, cell with vacuum): 58 min on 16 vCPUs (AMD EPYC).", "Our DFT code, HSE06 single point (72 atoms, 4 k-points, spin-polarised, cell with vacuum): 62 min on 32 vCPUs (AMD EPYC).", "Together these used 79 vCPU-hours.", "These runs were for 5 cuts of its faces together."]}}